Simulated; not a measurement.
{"formula": "Cd2GeSiP4", "space_group": "I-4", "property": "pair of antisites", "of": {"defect": "Ge and Si on each other's sites", "charge": 0}, "method": {"name": "r²SCAN supercell, relaxed in a fixed cell", "program": "dft", "known_error": "It wasn't checked against measurement; in our tests larger cells changed it by up to 0.52 eV, and may change it by more where the two atoms aren't neighbours or leave their sites."}, "notes": ["Two nearby atoms of unlike elements, from among Cd, Ge and Si, were exchanged in a supercell of 64 atoms that repeats every 11.5 Å, and all atoms were relaxed in the fixed cell.", "Only the neutral defect was calculated, though in a crystal with a gap a charged one may cost less.", "An element's sites are numbered in the order in which the structure lists them.", "The remaining notes are on the crystal's structure and ground state.", "The gap in r²SCAN is typically 20 to 30% too narrow, by our tests."], "structure": {"cell": {"a": 5.728, "c": 10.65}, "sites": [["Cd", "2a", 0, 0, 0], ["Cd", "2c", 0, 0.5, 0.25], ["Ge", "2b", 0, 0, 0.5], ["Si", "2d", 0, 0.5, 0.75], ["P", "8g", 0.2101, 0.2561, 0.628]], "relaxed_in": "r²SCAN", "starting_structure": "a calculated one from the Open Quantum Materials Database"}, "values": {"energy_to_exchange_two_nearby_atoms_eV": 0.03}, "ground_state": {"method": "r²SCAN", "program": "dft", "energy_above_hull_meV_per_atom": 0, "magnetic_order": "none"}, "notes_on_the_results": {"notes": ["The cheapest pair is Ge–Si (3.91 Å), whose exchange takes 0.03 eV.", "The mean distance to the atoms that were nearest to each site goes from 2.34 to 2.26 Å with Si on Ge's site (4 P) and from 2.26 to 2.33 Å with Ge on Si's site (4 P).", "The crystal's gap in r²SCAN is 1.62 eV, and the swap leaves no level deep in it, and no free electrons or holes.", "A learned potential (PET-OMat) gave DFT its first guess, and found no other low minimum by pushing the atoms around this pair, leaving aside any in which it goes back. Further pairs were relaxed only with that potential, which puts Cd1–Ge (4.05 Å), Cd2–Ge (3.91 Å), Cd1–Si (3.91 Å) and Cd2–Si (4.05 Å) higher, though it can misrank them."]}, "run_times": {"this_property": ["The learned potential PET-OMat, relaxations of a supercell with an antisite pair (64 atoms, 5 defect positions): 28 s on 16 vCPUs (AMD EPYC).", "r²SCAN relaxation in a fixed cell, 2 runs (64 atoms, 9 k-points, 4 steps): 43 to 84 s each on 16 vCPUs (Intel Xeon).", "r²SCAN single point, 3 runs (64 atoms): from 24 s (16 k-points) to 53 s (9 k-points, spin-polarised) on 16 vCPUs, summing to 1.9 min.", "r²SCAN single point, 2 runs (8 atoms): 8 s (128 k-points) and 10 s (72 k-points) on 4 vCPUs (Intel Xeon).", "Together these used 73 vCPU-minutes.", "Its runs, timed or not, include those on the perfect crystal."]}}